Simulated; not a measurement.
{"film": "amorphous InGaZnO₄ of low density (5.24 g/cm³)", "defect": "one H in an oxygen vacancy", "method": "Plane-wave PAW DFT in VASP 6.6.1, with the potentials In_d, Ga_d_GW, Zn, O and H, at 450 eV, in a periodic amorphous cell of about 72 metal atoms, made self-consistent at the one k-point (¼, ¼, ¼). Each run begins with a rough one in PBEsol, which in a charged cell gives a BRMIX warning, as it starts from neutral atoms. Every run is a single point at a structure that r²SCAN relaxed in our DFT code, in a cell that a learned potential had quenched. A defect's structure is a minimum from a search about one site. It needn't be the lowest there, nor its charge the stable one. The cell has one defect for about 100 O, and a uniform background cancels any charge. Its O are matched to the perfect film's by the least movement, which also names any vacant site, and a distance from the defect is from the nearest of that site and its H. r²SCAN and LAK are meta-GGAs, and HSE06 is a screened hybrid. A quadrupole coupling, as NMR sees it, is C_Q = eQV_zz/h, where V_zz is the largest principal value in size of the electric field gradient at the nucleus, with the atoms at rest and no spin. η is that tensor's asymmetry, from 0 to 1, and near 1 the sign of C_Q means little. Q is 2.85783 for ²H, −25.58 for ¹⁷O, 772 for ¹¹⁵In, 107 for ⁷¹Ga and 122 for ⁶⁷Zn, in mb (Pyykkö, Mol. Phys. 116, 1328, 2018), the last good to 8%. The cores are frozen, so their polarisation is left out. The atoms described are any H, any hydroxyl's O, the nearest metal to any H on metal and, where electrons are trapped, the nearby metal or pair of metals whose spheres gain most s electrons in r²SCAN. Beside an H, those must also match the metals that hold the electrons in our DFT code. If that leaves no O or no metal, the most changed one is added, which is that within 4 Å whose 1s level the defect moves most, up or down. In, Ga and Zn count as bonded to O within 2.65, 2.35 and 2.5 Å, and to H within 2.45, 2.2 and 2.25, and H to O within 1.3.", "film's_making": "The film is modelled by 8 cubic, periodic and stoichiometric cells of 168 atoms, with no surface and no hydrogen of their own. A learned potential cooled each from a melt, at 10 K/ps from 1,900 to 700 K, in a swollen box that it then released, which left it less dense, with wider voids. r²SCAN relaxed the cells to zero pressure, though a cube keeps a shear stress of about 1 GPa, and aged them: it put a vacancy (neutral, and +2) or a proton at each O, or a hydride beside each metal atom, relaxed, undid that and relaxed again, and kept any form that was over 0.04 eV lower with no O–O or metal–metal bond. A wider search can still find lower ones. A sputtered or ALD film isn't made so, and its structure may differ.", "known_errors": "Against PySCF's r²SCAN with all electrons in 11 small molecules, the gradients at In, Ga and Zn were on average 10 to 12% too small with the usual potentials, and 2 to 4% with semicore ones, which free the next s and p shells. With either they were about 4% too small at O, and 3% too large at H. In four cells of amorphous InGaZnO₄, semicore potentials raised In's by 10%, Ga's by 9% and Zn's by 4%. No value here is corrected for that. In five defects' cells with the usual potentials, a cutoff of 600 eV or four k-points moved an element's in r²SCAN by under 1% on average. No larger cell was tried, and no second code has repeated a film.", "lab_check": "Against seven measured couplings of Zn, Ga and O in crystalline oxides and hydroxides, r²SCAN's median miss was 20%, which misses our bar of 15%, LAK's 20% and HSE06's 18%. r²SCAN's were 20 to 26% too small at three Ga, 43% at the one Zn, and up to 17% too large at three O. With semicore potentials, which we tried afterwards, its median miss was 18%. We found none at In or H, or in a film.", "series": "Quadrupole couplings: single H atoms in oxygen vacancies in amorphous InGaZnO₄ of low density (5.24 g/cm³)", "cell": {"name": "cell 1, site 167", "atoms_with_no_defect": "In24 Ga24 Zn24 O96", "side_Å": 13.43, "film's_density_g/cm³": 5.24}, "charge": "−1", "hydrogen_is": "H on metal", "metals_about_the_vacant_site_in_the_perfect_film": "InGaZn", "atoms_within_4_Å_of_the_defect_or_described_below,_by_their_numbers_in_this_cell,_xyz_in_Å": "the vacant site: -1.05 -0.86 0.14; H 167: 0.00 0.00 0.00; Zn 51: -0.10 -1.96 -0.11; Ga 38: -1.04 0.91 0.95; In 23: -2.59 -1.98 -0.92; O 163: -2.14 1.29 -0.71; O 146: 0.28 0.42 2.50; O 161: -2.48 0.29 1.93; In 18: -0.91 0.92 -2.35; Zn 53: -2.65 -1.68 2.18; O 145: 0.59 2.40 -1.72; O 76: -0.63 2.72 1.21; O 73: -1.98 -0.93 -2.86; O 99: 0.64 -0.21 -3.20; O 80: 1.49 -2.90 0.50; O 159: 0.19 -3.06 -1.98; O 122: -1.12 -2.14 3.20; Zn 67: 2.21 1.50 -2.02; Zn 49: 0.73 3.28 -0.06; O 112: -3.56 -3.08 1.01; O 144: 2.35 2.60 1.04; Ga 40: -0.30 -0.63 3.87; In 17: 1.66 1.91 2.89; O 158: -2.55 -4.04 -1.55", "about_this_form": ["Its H is bonded as at charge +1, and metals nearby trap the two further electrons. Except in Ga-rich films with no In, such forms nearly always lie over their site's form at +1 in HSE06, even with the Fermi level at the conduction edge."], "nuclei": [{"nucleus": "²H of atom 167", "is": "an H on metal", "neighbours_(and_how_many_O_each_metal_has)": "Ga at 1.68 Å (4 O), Zn at 1.97 Å (2 O); nearest O at 2.55 and 2.59 Å", "C_Q_MHz": {"r²SCAN": 0.051, "LAK": 0.053, "HSE06": 0.053}, "η": {"r²SCAN": 0.22, "LAK": 0.22, "HSE06": 0.24}}, {"nucleus": "¹⁷O of atom 122", "is": "the most changed O within 4 Å", "neighbours_(and_how_many_O_each_metal_has)": "Ga at 1.84 Å (4 O), Zn at 1.90 Å (4 O), In at 2.09 Å (5 O)", "from_the_defect_Å": 3.32, "in_the_perfect_film": "Ga at 1.89 Å (4 O), Zn at 1.94 Å (4 O), In at 2.17 Å (5 O), Zn at 2.21 Å (4 O)", "moved_from_there_Å": 0.29, "in_the_perfect_film_in_r²SCAN": {"C_Q_MHz": 1.75, "η": 0.9}, "C_Q_MHz": {"r²SCAN": 4.86, "LAK": 4.41, "HSE06": 5.12}, "η": {"r²SCAN": 0.21, "LAK": 0.16, "HSE06": 0.22}}, {"nucleus": "⁷¹Ga of atom 38", "is": "the nearest metal to an H on metal", "neighbours": "O at 1.85, 1.88, 2.02 and 2.09 Å; H at 1.68 Å; nearest metal Zn at 3.13 Å", "from_the_defect_Å": 1.68, "in_the_perfect_film": "O at 1.82, 1.86, 1.86 and 1.91 Å; nearest metal Zn at 3.07 Å", "moved_from_there_Å": 0.53, "in_the_perfect_film_in_r²SCAN": {"C_Q_MHz": 20.7, "η": 0.25}, "C_Q_MHz": {"r²SCAN": -12.3, "LAK": -12.6, "HSE06": -12.5}, "η": {"r²SCAN": 0.89, "LAK": 0.93, "HSE06": 0.93}}, {"nucleus": "¹¹⁵In of atom 23", "is": "a metal with a share of the trapped electrons", "neighbours": "O at 2.11, 2.15, 2.29 and 2.42 Å; nearest metal Zn at 2.61 Å", "from_the_defect_Å": 2.18, "in_the_perfect_film": "O at 2.11, 2.12, 2.14, 2.17 and 2.22 Å; nearest metal Zn at 3.12 Å", "moved_from_there_Å": 0.14, "s_electrons_gained_in_r²SCAN": 0.19, "in_the_perfect_film_in_r²SCAN": {"C_Q_MHz": 207, "η": 0.22}, "C_Q_MHz": {"r²SCAN": -396, "LAK": -403, "HSE06": -422}, "η": {"r²SCAN": 0.3, "LAK": 0.28, "HSE06": 0.3}}, {"nucleus": "⁶⁷Zn of atom 51", "is": "a metal with a share of the trapped electrons", "neighbours": "O at 1.95 and 2.18 Å; H at 1.97 Å; nearest metal In at 2.61 Å", "from_the_defect_Å": 1.47, "in_the_perfect_film": "O at 1.90, 1.95, 2.03 and 2.21 Å; nearest metal Ga at 2.87 Å", "moved_from_there_Å": 1.49, "s_electrons_gained_in_r²SCAN": 0.1, "in_the_perfect_film_in_r²SCAN": {"C_Q_MHz": 25.8, "η": 0.9}, "C_Q_MHz": {"r²SCAN": -28.5, "LAK": -29.2, "HSE06": -29.9}, "η": {"r²SCAN": 0.62, "LAK": 0.6, "HSE06": 0.59}}], "other_atoms_within_4_Å": {"columns": "the atom (and its neighbours), its distance from the defect in Å, C_Q in MHz in the perfect film in r²SCAN, the same here in r²SCAN, LAK and HSE06, and η here in r²SCAN", "rows": ["O 163 (InGa2) 2.55 5.33 5.61 5.19 5.82 0.43", "O 146 (InGa2, was InGaZn) 2.55 4.79 5.30 4.86 5.48 0.28", "O 161 (InGaZn) 2.56 4.73 5.37 4.96 5.64 0.41", "In 18 (5 O) 2.68 167 183 181 190 0.92", "Zn 53 (4 O) 2.72 20.5 20.3 20.7 20.5 0.67", "O 145 (InZn3) 3.01 1.40 1.73 1.69 1.75 0.29", "O 76 (Ga2Zn) 3.04 5.25 5.17 4.82 5.32 0.50", "O 73 (In3Ga) 3.14 -3.14 -2.16 -2.10 -2.16 0.66", "O 99 (In3) 3.27 4.71 4.55 4.05 4.89 0.63", "O 80 (InGaZn) 3.28 4.90 4.93 4.57 5.07 0.55", "O 159 (In3Zn, was In3) 3.29 -4.83 -2.87 -2.58 -3.12 0.69", "Zn 67 (3 O) 3.35 46.6 46.3 46.7 47.1 0.83", "Zn 49 (4 O) 3.36 17.6 17.2 17.6 17.7 0.98", "O 112 (InGaZn2) 3.46 2.59 2.91 2.69 3.00 0.25", "O 144 (InZn3) 3.66 2.63 2.55 2.43 2.66 0.39", "Ga 40 (4 O) 3.81 16.3 15.5 15.4 16.0 0.44", "In 17 (5 O) 3.84 -231 249 246 267 0.27", "O 158 (In2GaZn) 3.90 -2.89 1.80 1.66 1.93 0.86"]}, "run_times": ["r²SCAN ground state, with core levels and field gradients, in VASP, 2 runs (168 atoms): 635 to 1,159 s each on 16 vCPUs (AMD EPYC).", "LAK ground state, with core levels and field gradients, in VASP (168 atoms): 741 s on 16 vCPUs (Intel Xeon).", "HSE06 ground state, with core levels and field gradients, in VASP (168 atoms): 3,525 s on 16 vCPUs (AMD EPYC)."]}